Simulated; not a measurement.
{"formula": "CaFePoO6", "space_group": "P-31c", "property": "magnetic ground state among collinear orders", "method": {"name": "r²SCAN+U (U = 2.5 eV on Fe)", "program": "dft", "known_error": "On oxides and halides with a U in our tests, it told rightly whether a magnet has a net moment or is an antiferromagnet in 158 of 184, missed measured ordered moments by 0.3 μB on average, and gave an order to 10 of 11 that really have none."}, "notes": ["The moments are spins alone, and a site's is that within a sphere whose radius is about 0.4 of its atom's shortest bond.", "The values with spin–orbit coupling rest on a further run, with no atom moved and the spins started along c. All the others leave it out.", "Nearly all the compounds of Po from which the hull is built are copies of like elements' compounds, so a missing competing phase is likelier than usual.", "In our tests on oxides, the gap in r²SCAN with a U missed measured ones by 0.5 eV on average, and was about as often too wide as too narrow."], "caution": "Some of these results are doubtful; see the notes after them.", "structure": {"cell": {"a": 5.245, "c": 10.106}, "sites": [["Ca", "2b", 0, 0, 0], ["Fe", "2c", "1/3", "2/3", 0.25], ["Po", "2d", "2/3", "1/3", 0.25], ["O", "12i", 0.0142, 0.3758, 0.1407]], "relaxed_in": "r²SCAN+U (U = 2.5 eV on Fe)", "starting_structure": "a guess, made by putting other elements into another crystal's structure, with its cell estimated from like compounds, by learned potentials and a fit to DFT's volumes"}, "values": {"magnetic_order": "ferromagnetic", "kind_of_order_is_decided_in_this_method": true, "net_moment_μB_per_formula_unit": 4.0, "magnetisation_T": 0.39, "site_moments_μB": {"Fe": 3.35, "O": [0.11, 0.02, 0.0]}, "with_spin_orbit": {"sizes_of_spin_moments_μB": {"Fe": 3.35}, "net_spin_moment_μB_per_formula_unit": 4.0}, "without_it_on_the_same_k_points": {"sizes_of_spin_moments_μB": {"Fe": 3.35}, "net_spin_moment_μB_per_formula_unit": 4.0}, "list_of_orders": [{"order": "spins opposed in none of the Fe–Fe pairs at 5.18 Å and all at 5.85 Å (1.8 μB on Fe)", "energy_meV_per_magnetic_atom": -0.1}, {"order": "spins opposed in none of the Fe–Fe pairs at 5.18 Å and half at 5.85 Å (1.8 μB on Fe)", "energy_meV_per_magnetic_atom": 0.0}, {"order": "parallel spins (1.8 μB on Fe)", "energy_meV_per_magnetic_atom": 0}, {"order": "spins opposed in 2/3 of the Fe–Fe pairs at 5.18 Å and 2/3 at 5.85 Å (1.8 μB on Fe)", "energy_meV_per_magnetic_atom": 4.2}]}, "ground_state": {"method": "r²SCAN+U", "program": "dft", "energy_above_hull_meV_per_atom": 100}, "notes_on_the_results": {"notes": ["By their coarse meshes of k-points, the list's energies can be several meV off.", "This is the lowest state found from 12 collinear starts. The list's distances and energies, per Fe, are from rougher runs with fewer k-points, on the structure relaxed from parallel spins. With the full k-points, and relaxed only where that promised a gain, the best other state lies 75 meV per Fe higher. The list leaves out further states, from +4.2 up.", "In its magnetic order, a distortion strains the crystal by up to 3.0% and shifts atoms by up to 0.09 Å, which is averaged out in the structure that is given. Before that averaging, Fe has 6 O (4 at 1.88 and 2 at 2.08 Å).", "The electrons with a U may settle in several states, and this is the lowest that a search found in this cell."]}}